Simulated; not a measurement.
{"formula": "Mo2SBr2", "space_group": "Cmcm", "property": "refractive index and optical absorption", "method": {"name": "r²SCAN+rVV10 by independent particles, moved to HSE06's gap, without excitons, local fields, phonons or spin–orbit coupling", "program": "dft", "known_error": "In our tests on 54 crystals with direct gaps over 1.2 eV, it missed the refractive index measured below the gap by 3% on average, while Abbe numbers were about a quarter too high, and absorption near the edge was often only half the measured."}, "notes": ["Local fields would lower the index and the absorption most for light polarised perpendicular to its layers. In our tests on four layered semiconductors, that index less the one within the layers was 0.2 to 0.6 too high, so a large birefringence may be half the real one, and a small one many times too small or of the wrong sign.", "The onsets share the error of HSE06's gap. We have no test on such crystals, and in our tests on other compounds of early transition metals HSE06 was usually wider than the measured gap, mostly an edge of absorption, by 0.4 to 1.0 eV.", "Coordinates of k are in the reciprocal axes of the conventional cell.", "The remaining notes are on the crystal's structure and ground state.", "The gap in r²SCAN+rVV10 is typically 20 to 30% too narrow, by our tests."], "caution": "Some of these results are doubtful; see the notes after them.", "structure": {"cell": {"a": 17.407, "b": 6.619, "c": 11.976}, "sites": [["Mo", "8f", 0, 0.2451, 0.0611], ["Mo", "16h", 0.0757, 0.4155, 0.601], ["S", "4c", 0, 0.4107, 0.25], ["S", "8f", 0, 0.1165, 0.6284], ["Br", "8g", 0.1804, 0.7038, 0.25], ["Br", "16h", 0.1511, 0.2443, 0.0647]], "relaxed_in": "r²SCAN+rVV10", "starting_structure": "a calculated one from the Materials Project"}, "values": {"refractive_index_at_long_wavelengths": 3.04, "electronic_permittivity": 9.26, "refractive_index_at_589_nm": 3.5, "refractive_index_at_589_nm_by_polarisation": {"along a": 3.09, "along b": 3.44, "along c": 3.94}, "birefringence_at_long_wavelengths": 0.432, "birefringence_at_589_nm": 0.855, "abbe_number": null, "onset_of_direct_absorption_at_1_per_μm_eV": 1.79, "onset_above_band_gap_eV": 0.0, "onset_of_direct_absorption_at_10_per_μm_eV": 2.55, "direct_absorption_at_589_nm_per_μm": 6.9, "efficiency_of_an_ideal_solar_cell_0.5_μm_thick_by_direct_absorption_percent": 26.4}, "ground_state": {"method": "r²SCAN+rVV10", "program": "dft", "energy_above_hull_meV_per_atom": 0, "magnetic_order": "none"}, "notes_on_the_results": {"notes": ["Every transition is moved up by 0.59 eV, which makes the least direct gap 1.79 eV, as in HSE06. That is also its band gap.", "The transition across r²SCAN+rVV10's least direct gap, at a point near k = (0, 0.53, 0), is weak: its Kane energy 2|p|²/m is 0.39 eV, as a mean over polarisations (0.00 along a, 1.2 along b and 0.00 along c). The first transition at that point whose mean Kane energy is 1 eV or more lies 0.15 eV higher.", "Some polarisation reaches 1 per μm at 1.79 eV, and at 2.55 eV all of them do, a spread of 0.76 eV. By axis, it is first reached at 2.55 eV along a, 1.79 eV along b and 1.91 eV along c.", "Up to 9 eV, the mean ε₂, smoothed by 0.1 eV, has peaks of 13 at 4.3 eV and 7.5 at 6.2 eV.", "Light of 589 nm lies above the direct gap, so the index there is the real part of a complex one, which we haven't tested and which can change fast with the wavelength. The mean index rises by 0.3562 from 656 to 486 nm, for an Abbe number of 7.0, which doesn't count, since the crystal absorbs at or near those wavelengths.", "Sunlight (AM1.5G) offers 19.9 mA/cm² above the band gap of 1.79 eV, of which a film 500 nm thick on a mirror, with no reflection at its front, absorbs 19.2. With only the radiative loss of a perfect absorber with that gap, a film's efficiency would be 26.4%."]}, "run_times": {"this_property": ["HSE06 single point with band energies (30 atoms, 12 k-points, bands at 4 k-points): 38 s on 32 vCPUs (AMD EPYC).", "r²SCAN+rVV10 single point with independent-particle optics (30 atoms, 45 k-points, 332 bands, k·p interpolation between the k-points): 77 s on 16 vCPUs (AMD EPYC).", "r²SCAN+rVV10 single point with independent-particle optics (30 atoms, 45 k-points, 1 k-point for the optics, 104 empty bands): 36 s on 16 vCPUs (AMD EPYC).", "Together these used 50 vCPU-minutes."]}}